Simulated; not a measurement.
{"formula": "Zn2P2S6", "space_group": "C2/m", "property": "relaxed structure and ground state", "method": {"name": "r²SCAN", "program": "ABINIT 10.8.3", "in_general": "The crystal is relaxed with density functional theory in ABINIT, a plane-wave PAW code, using r²SCAN, a meta-GGA functional, with spin. DFT starts from a learned potential's guess (PET-MAD or PET-OMat) where that lies near the starting structure, and from the starting structure too where the guess goes far. A few collinear magnetic orders are tried wherever a moment survives, and the relaxation keeps the starting symmetry unless such an order lowers it. All this is at 0 K, for perfectly ordered crystals, without zero-point energy, spin–orbit coupling, a Hubbard U or long-range dispersion forces. ABINIT's PAW files are the JTH set, which was made with PBE."}, "notes": ["Its formula, as written here, counts as 2 formula units."], "structure": {"cell": {"a": 5.975, "b": 10.352, "c": 7.023, "beta": 106.4}, "sites": [["Zn", "4g", 0, 0.167, 0], ["P", "4i", 0.4453, 0, 0.8371], ["S", "4i", 0.2496, 0, 0.2371], ["S", "8j", 0.244, 0.3353, 0.2369]], "relaxed_in": "r²SCAN", "starting_structure": "a calculated one from the Materials Project", "before_relaxation": {"space_group": "C2/m", "cell": {"a": 6.011, "b": 10.41, "c": 7.493, "beta": 105.37}, "sites": [["Zn", "4g", 0, 0.167, 0], ["P", "4i", 0.4493, 0, 0.847], ["S", "4i", 0.245, 0, 0.2236], ["S", "8j", 0.2384, 0.3355, 0.2238]]}}, "values": {"volume_Å3_per_atom": 20.84, "density_g_per_cm3": 3.07, "formation_energy_eV_per_atom": -0.518, "band_gap_eV": 2.47, "least_direct_gap_eV": 2.9, "magnetic_order": "none"}, "notes_on_the_results": {"notes": ["Relaxed Zn₂P₂S₆ (its formula unit is taken as ZnPS₃): space group C2/m, 10 atoms in the primitive cell, 20.84 Å³ per atom, 3.07 g/cm³", "Neighbours: Zn has 6 S (4 at 2.56 and 2 at 2.57 Å) [ZnS₆ octahedron, angles 85 to 95°]. P has 3 S at 2.03 Å and 1 P at 2.19 Å. S1 has 1 P at 2.03 Å and 2 Zn at 2.57 Å. S2 has 1 P at 2.03 Å and 2 Zn at 2.56 Å. The shortest Zn–Zn distance is 3.45 Å.", "The strongest bonds, judged by their lengths, form layers, and the shortest contact between those is P–S at 4.04 Å.", "Formation energy: −0.518 eV per atom, from hcp Zn (space group P6_3/mmc), black P (space group Cmce; measured enthalpies usually start from red P or else from white P, which lies higher) and orthorhombic S₈ (space group Fddd).", "Magnetism: no moments survive from a start with parallel spins.", "Band gap (r²SCAN): 2.47 eV, indirect, from a point near k = (0.34, 1, −0.39) to Γ. The least direct gap is 2.90 eV, at a point near k = (0.34, 1, −0.32). Here k is in the reciprocal axes of the conventional cell."]}, "run_times": {"this_calculation": ["ABINIT, r²SCAN single point (10 atoms, 3×3×3 k-mesh, spin-polarised, light settings): 2.5 min on 16 vCPUs (AMD EPYC).", "The learned potential PET-OMat, finite-difference Hessian to precondition DFT's relaxation, 2 runs (10 atoms): 8 s each on 4 vCPUs (AMD EPYC).", "ABINIT, r²SCAN relaxation, 2 runs (10 atoms, 3 steps): 4.1 min (3×3×3 k-mesh) and 8.3 min (100 k-points) on 16 vCPUs (AMD EPYC).", "ABINIT, r²SCAN single point with band energies (10 atoms, 48 k-points, bands at 137 k-points): 4.2 min on 16 vCPUs (AMD EPYC).", "Together these used 5.1 vCPU-hours."]}}